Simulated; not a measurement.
{"formula": "Au7Zn5", "space_group": "C2/m", "property": "plasma frequency and Fermi velocity", "method": {"name": "r²SCAN", "program": "The DFT code and BoltzTraP2 26.3.1", "known_error": "In our tests on 28 metals, its plasma frequencies missed the measured ones by 13% in the median and were mostly too high, most of all in the magnets Fe and FeSn, at 1.7 and 2.6 times the measured."}, "notes": ["BoltzTraP2 interpolated the bands from 2235 irreducible k-points. The sums over the Fermi surface are at 300 K, without spin–orbit coupling. The plasma frequency is Drude's, unscreened. All electrons are taken to have one mean free path λ, which isn't calculated. Correlations that make electrons heavier are left out."], "caution": "The crystal's structure or ground state is in some doubt; see the notes after the results.", "structure": {"cell": {"a": 12.024, "b": 3.863, "c": 9.342, "beta": 116.21}, "sites": [["Au", "2a", 0, 0, 0], ["Au", "4i", 0.1145, 0, 0.7742], ["Au", "4i", 0.1497, 0, 0.4908], ["Au", "4i", 0.4154, 0, 0.7556], ["Zn", "2d", 0, 0.5, 0.5], ["Zn", "4i", 0.248, 0, 0.2717], ["Zn", "4i", 0.3401, 0, 0.0051]], "relaxed_in": "r²SCAN", "starting_structure": "a calculated one from the Alexandria database"}, "values": {"plasma_frequency_eV": 7.02, "rms_fermi_velocity_1e5_m_per_s": 11.0, "resistivity_times_mean_free_path_1e-16_ohm_m2": 11.5, "lowest_plasma_frequency_eV": 6.5, "highest_plasma_frequency_eV": 7.27, "resistivity_times_mean_free_path_along_best_axis_1e-16_ohm_m2": 10.8, "resistivity_times_mean_free_path_along_worst_axis_1e-16_ohm_m2": 12.9}, "ground_state": {"method": "r²SCAN", "program": "dft", "energy_above_hull_meV_per_atom": 32, "magnetic_order": "none"}, "notes_on_the_results": {"notes": ["The plasma frequency is 7.27 eV at 5° from a, 7.25 along b and 6.50 at 5° from the normal to the ab plane, with a root mean square of 7.02. On their own k-mesh, these sums have 0.25 states per eV and atom at the Fermi level.", "The resistivity times λ is 10.8 × 10⁻¹⁶ Ω m² along b, 10.9 at 5° from a and 12.9 at 5° from the normal to the ab plane, with a harmonic mean of 11.5.", "The remaining notes are on the crystal's structure and ground state.", "The crystal's relaxation moved far from the starting structure."]}, "run_times": {"this_property": ["r²SCAN single point with band energies, 9 runs (12 atoms, 240 k-points): from 22 s (bands at 111 k-points) to 63 s (bands at 320 k-points) on 16 vCPUs, summing to 5.5 min.", "BoltzTraP2, band interpolation and Boltzmann transport, 4 runs (12 atoms, 6 bands): from 12 s (111 irreducible k-points) to 33 s (2,235 irreducible k-points) on 4 vCPUs (AMD EPYC), summing to 70 s.", "Together these used 93 vCPU-minutes."]}}